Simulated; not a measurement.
{"formula": "CoNi", "space_group": "Pmmn", "property": "magnetic ground state among collinear orders", "method": {"name": "r²SCAN", "program": "dft", "known_error": "On metals of V to Ni other than oxides and halides in our tests, it told rightly whether a magnet has a net moment or is an antiferromagnet in 82 of 96, made strong magnets' net moments 14% too large on average, and gave moments to 13 of 22 that have no magnetic order. Its competing phases and elements may have used any of our builds. Put on one zero, their energies agreed within 0.13 meV per atom in nine of ten, but about one magnetic run in fifty ended in another state."}, "notes": ["The moments are spins alone, and a site's is that within a sphere whose radius is about 0.4 of its atom's shortest bond.", "A label such as Co1 counts that element's sites, in the structure's order.", "Moments that are too large can reverse the polarisation's sign, as they do in iron.", "r²SCAN puts the magnetic metals Cr, Fe and Co too low in energy beside many of their compounds, so one that has been made can seem unstable, most of all where that element is among its competing phases.", "In our tests r²SCAN made most magnetic metals' net moments too large, a few by over half. A weak moment can be several times too large, and even a large one may not be real."], "caution": "Some of these results are doubtful; see the notes after them.", "values": {"magnetic_order": "ferromagnetic", "kind_of_order_is_decided_in_this_method": true, "net_moment_μB_per_formula_unit": 2.59, "magnetisation_T": 1.42, "site_moments_μB": {"Co1": 2.03, "Co2": 2.0, "Ni1": 0.78, "Ni2": 0.79}, "spin_polarisation_at_fermi_level_percent": -57, "list_of_orders": [{"order": "parallel spins", "energy_meV_per_magnetic_atom": 0}, {"order": "spins opposed in none of the Co2–Co2 pairs at 2.43 Å and half of the Co1–Co2 pairs at 2.47 Å (0.8 μB on only 1/3 of the Ni)", "energy_meV_per_magnetic_atom": 137}, {"order": "spins opposed in half of the Co2–Co2 pairs at 2.43 Å, half of the Ni2–Ni2 pairs at 2.44 Å, half of the Co1–Ni2 pairs at 2.45 Å and none of the Co1–Co2 pairs at 2.47 Å (0.5 μB on Ni)", "energy_meV_per_magnetic_atom": 142}, {"order": "spins opposed in all of the Co2–Co2 pairs at 2.43 Å, all of the Ni2–Ni2 pairs at 2.44 Å, none of the Co1–Ni2 pairs at 2.45 Å and none of the Co1–Co2 pairs at 2.47 Å (0.3 to 0.6 μB on Ni)", "energy_meV_per_magnetic_atom": 174}]}, "measured": ["Measured on Co0.5Ni0.5 (alloy, fcc, Fm-3m): saturation moment per atom 1.173 μB (298 K).", "Measured on NiCo (Fm-3m): saturation moment per atom 1.2 μB (extrapolated to 0 K and infinite field, magnetic induction).", "Measured on CoNi (alloy, Fm-3m): saturation moment per atom 1.235 μB (magnetic induction)."], "structure": {"origin_choice": 2, "cell": {"a": 4.008, "b": 7.489, "c": 4.233}, "sites": [["Co", "2a", 0.25, 0.25, 0.0762], ["Co", "4e", 0.25, 0.081, 0.5758], ["Ni", "2b", 0.25, 0.75, 0.5795], ["Ni", "4e", 0.25, 0.583, 0.0759]], "relaxed_in": "r²SCAN", "starting_structure": "a calculated one from the Alexandria database"}, "ground_state": {"method": "r²SCAN", "program": "dft", "energy_above_hull_meV_per_atom": 13}, "notes_on_the_results": {"notes": ["By their coarse meshes of k-points, the list's energies can be several meV off.", "The polarisation is averaged over about 0.1 eV, and is negative since it favours the minority spin.", "The crystal lies 13 meV per atom above another structure of this formula, one from our own calculations in space group Pmma.", "This is the lowest state found from 39 collinear starts. The list's distances and energies, per Co or Ni atom, are from rougher runs with fewer k-points, on the structure relaxed from parallel spins. With the two compared states relaxed and with the full k-points, the best other state lies 128 meV per Co or Ni atom higher. The list leaves out further states, from +154 up."]}}